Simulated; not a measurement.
{"formula": "Ni3P", "space_group": "I-4", "property": "the elastic constants, and the bulk, shear and Young's moduli", "method": {"name": "small strains, starting from the crystal as relaxed in vdW-DF-cx", "program": "VASP 6.6.1", "run_in": "vdW-DF-cx", "as_run": ["VASP strained the relaxed crystal, in vdW-DF-cx."], "in_general": "The cell is strained slightly along each independent direction, its atoms are relaxed, and the elastic constants are read from the stresses, in the ground state's own method and magnetic order. The moduli are Hill's means for a dense polycrystal at 0 K. They say how a perfect crystal gives at first, and nothing of when it yields or breaks. Our DFT code, VASP or ABINIT gives the forces and stresses, and our own scripts fit the constants to them. Outside our DFT code they also relax the atoms, and they correct VASP's stress for its cutoff."}, "notes": ["VASP strained the relaxed crystal, in vdW-DF-cx."], "values": {"bulk_modulus_in_GPa": null, "shear_modulus_in_GPa": null, "Young's_modulus_in_GPa": null}, "structure": {"cell": {"a": 8.871, "c": 4.337}, "sites": [["Ni", "8g", 0.0325, 0.1346, 0.2262], ["Ni", "8g", 0.0768, 0.6119, 0.0096], ["Ni", "8g", 0.1686, 0.7204, 0.4948], ["P", "8g", 0.0481, 0.2147, 0.7302]], "relaxed_in": "vdW-DF-cx", "starting_structure": "a measured one from the Crystallography Open Database"}, "notes_on_the_results": {"notes": ["Stiffness: no result. A strained cell's calculation didn't finish."]}, "run_times": {"this_calculation": ["The learned potential PET-OMat, finite-difference Hessian to precondition DFT's relaxation, 4 runs (16 atoms): 10 to 15 s each on 4 vCPUs (AMD EPYC), summing to 49 s.", "VASP, vdW-DF-cx relaxation in a fixed cell for the elastic constants, 3 runs (16 atoms, 13×13×13 k-mesh): from 3.9 h (5 steps) to 9.0 h (4 steps) on 32 vCPUs, summing to 17 h.", "VASP, vdW-DF-cx relaxation in a fixed cell for the elastic constants, unfinished (16 atoms, 13×13×13 k-mesh): 10 h on 32 vCPUs (AMD EPYC).", "Together these used 872 vCPU-hours."]}}